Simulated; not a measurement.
{"formula": "RbLiErCl5", "space_group": "C2/c", "property": "effective masses", "method": {"name": "r²SCAN+rVV10 without spin–orbit coupling or phonons, as the bare bands' conductivity masses, averaged over each edge's carriers at 300 K", "program": "Our DFT code and BoltzTraP2 26.3.1"}, "notes": ["A carrier's mass is the harmonic mean over directions.", "The distance to the next band is the least at one k-point, among the states within 0.1 eV of the edge.", "Real 4f levels, which are left out, can lie within the gap, and then take the place of a band edge.", "The remaining notes are on the crystal's structure and ground state.", "Er is calculated as trivalent, with its 4f electrons held in the core, so their moment and levels are left out. Its PAW file is pslibrary's, regenerated with an added f projector that was set by agreement with VASP.", "The gap in r²SCAN+rVV10 is usually too narrow, but the 4f levels that are left out, above all Pr's and Tb's, can really lie inside a wide gap, and make the real one narrower still."], "caution": "Some of these results are doubtful; see the notes after them.", "values": {"electron_mass_mₑ": 1.6, "electron_masses_by_direction_mₑ": {"at 5° from c": 0.65, "at 5° from the normal to the bc plane": 4.5, "along b": 15}, "electron_density_of_states_mass_mₑ": 2.6, "effective_density_of_conduction_states_at_300_K_per_cm3": 1.1e+20, "conduction_bottom_at": "Γ", "distance_to_the_next_conduction_band_eV": 0.12, "hole_mass_mₑ": 7.0, "hole_masses_by_direction_mₑ": {"along b": 4.9, "at 2° from the normal to the bc plane": 5.7, "at 2° from c": 19}, "hole_density_of_states_mass_mₑ": 8.4, "effective_density_of_valence_states_at_300_K_per_cm3": 6.1e+20, "valence_top_at": "Γ", "distance_to_the_next_valence_band_eV": 0.0}, "structure": {"cell": {"a": 8.575, "b": 11.824, "c": 9.684, "beta": 110.92}, "sites": [["Rb", "4e", 0, 0.3508, 0.25], ["Li", "4e", 0, 0.6877, 0.25], ["Er", "4a", 0, 0, 0], ["Cl", "4e", 0, 0.0794, 0.25], ["Cl", "8f", 0.1073, 0.1992, 0.6055], ["Cl", "8f", 0.194, 0.4299, 0.9369]], "relaxed_in": "r²SCAN+rVV10", "starting_structure": "a calculated one from the Alexandria database"}, "ground_state": {"method": "r²SCAN+rVV10", "program": "our DFT code", "energy_above_hull_meV_per_atom": 38, "magnetic_order_without_4f_moments": "none"}, "notes_on_the_results": {"on_the_method": {"known_error": "We have no test on bands as narrow as its holes', whose masses depend strongly on the functional, and whose real carriers often hop as small polarons."}}, "run_times": {"this_property": ["Our DFT code, r²SCAN+rVV10 single point with band energies, 5 runs (16 atoms, 24 k-points): from 7 s (bands at 39 k-points) to 36 s (bands at 320 k-points) on 16 vCPUs, summing to 98 s.", "Our DFT code, r²SCAN+rVV10 single point with band energies (16 atoms, 24 k-points, bands at 1 k-point): 17 s on 4 vCPUs (Intel Xeon).", "BoltzTraP2, band interpolation and Boltzmann transport (16 atoms, 13 bands, 524 irreducible k-points): 9 s on 4 vCPUs (AMD EPYC).", "Together these used 28 vCPU-minutes."]}}